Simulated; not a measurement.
{"series": "XPS shifts: oxygen vacancies in amorphous In–Zn oxide (In:Zn = 1:1)", "what_changes": "the site", "about": "These values are gathered from the members' own records, and the series may have further members that aren't given here. A pair of members is compared in the methods that have both. The methods disagree on it if two put it in opposite orders, each by more than any stated margin, and it's otherwise too close to tell if one is within that margin. Signs are counted likewise. A percentage is null where the mean size is within the margin. Agreement between methods doesn't show that they're right.", "quantities": [{"quantity": "the change from the perfect film in the mean initial-state shift of the O within 4 Å of the defect at charge 0, in eV", "methods_and_checks": ["Plane-wave PAW DFT in VASP 6.6.1, with the potentials In_d, Ga_d_GW, Zn, O and H, at 450 eV, in a periodic amorphous cell of about 72 metal atoms, made self-consistent at the one k-point (¼, ¼, ¼). Each run begins with a rough one in PBEsol, which in a charged cell gives a BRMIX warning, as it starts from neutral atoms. Every run is a single point at a structure that r²SCAN relaxed in our DFT code, in a cell that a learned potential had quenched. A defect's structure is a minimum from a search about one site. It needn't be the lowest there, nor its charge the stable one. The cell has one defect for about 100 O, and a uniform background cancels any charge. Its O are matched to the perfect film's by the least movement, which also names any vacant site, and a distance from the defect is from the nearest of that site and its H. r²SCAN and LAK are meta-GGAs, and HSE06 is a screened hybrid. A shift is a core electron's binding energy, as XPS sees it, less its element's mean in the perfect cell. An initial-state shift has no hole, and is that of the depth of r²SCAN's 1s level, for the metals too. A shift with the hole comes from the cost in total energy of taking an electron from one atom's O 1s, In 3d, Ga 2p or Zn 2p shell and out of the cell, while the valence electrons relax, without spin, and the atoms and the other core electrons are held. That cost less the 1s level's depth is set against its mean over eight O, or two atoms of that metal, drawn at random from the perfect cell, and the difference is added to the initial-state shift. A defect's cell is aligned with the perfect one on the levels of the half of the atoms that lie furthest from the defect. The atoms described are any hydroxyl's O, the nearest metal to any H on metal and, where electrons are trapped, the nearby metal or pair of metals whose spheres gain most s electrons in r²SCAN. Beside an H, those must also match the metals that hold the electrons in our DFT code. If that leaves no O or no metal, the most changed one is added, which is that within 4 Å whose 1s level the defect moves most, up or down. In, Ga and Zn count as bonded to O within 2.65, 2.35 and 2.5 Å, and to H within 2.45, 2.2 and 2.25, and H to O within 1.3. An initial-state shift can have the wrong sign beside a defect: in our first 450 or so defects, r²SCAN's hole added 0.4 to 1.0 eV at a hydroxyl, and took 0.3 to 1.0 eV from a metal with trapped electrons, 0.2 ± 0.1 from a hydride's metal and 0.1 ± 0.2 from an O beside a vacancy. Beside a charged defect that was alone, with no free carriers, the shifts would be roughly 0.2 eV higher for each positive charge and lower for each negative one, which can be 100% of them, and that isn't added. The few drawn atoms leave the zero of the shifts with a hole unsure by about 0.04 eV, or 8% of a shift of 0.5 eV. In five defects' cells, a cutoff of 600 eV or four k-points moved r²SCAN's shifts by at most 0.01 eV, or 2% of their mean size. Between gases, such shifts were within about 5% of those of PySCF with all electrons, though each metal had only two or three gases. No larger cell was tried, and no second code has repeated a film. Against hydroxyls' measured O 1s shifts in eight crystalline hydroxides and oxyhydroxides, r²SCAN's were 14% (0.16 eV) off on average, mostly too small, which passes our bar of 25%. LAK's and HSE06's were 12% off. In amorphous InGaZnO₄, ZnGa₂O₄ and ZnAl₂O₄, seven separations of O 1s from a metal's line, less the same in that metal's own oxide, were 92% (0.23 eV) off in r²SCAN, which misses that bar, though the sources themselves scatter by 0.1 to 0.3 eV. The shifts of metal–metal bonds in GaSe and InSe had the right sign and were 33% too small, but are too few for a test. No shift at a vacancy or a hydride was checked."], "members": [{"member": "cell 1, site 74", "r²SCAN": 0.02}, {"member": "cell 1, site 76", "note": "Its form is shallow in r²SCAN, and may ionise in a larger cell.", "r²SCAN": 0.1}, {"member": "cell 1, site 87", "r²SCAN": 0.07}, {"member": "cell 1, site 97", "r²SCAN": 0.1}, {"member": "cell 2, site 108", "r²SCAN": 0.01}, {"member": "cell 2, site 135", "note": "Its form is shallow in r²SCAN, and may ionise in a larger cell.", "r²SCAN": 0.07}, {"member": "cell 2, site 75", "r²SCAN": 0.03}, {"member": "cell 2, site 93", "r²SCAN": 0.01}, {"member": "cell 3, site 123", "r²SCAN": 0.07}, {"member": "cell 3, site 153"}, {"member": "cell 3, site 90", "r²SCAN": 0.07}, {"member": "cell 4, site 109", "note": "Its form leaves a lasting rearrangement of the film."}, {"member": "cell 4, site 139", "r²SCAN": 0.05}, {"member": "cell 4, site 161", "note": "Its form is shallow in r²SCAN, and may ionise in a larger cell. Its form leaves a lasting rearrangement of the film.", "r²SCAN": 0.0}, {"member": "cell 5, site 105", "note": "Its form relaxes to another structure in HSE06.", "r²SCAN": 0.0}, {"member": "cell 5, site 127", "r²SCAN": 0.01}, {"member": "cell 5, site 148", "r²SCAN": 0.11}, {"member": "cell 5, site 97", "r²SCAN": 0.04}, {"member": "cell 6, site 116", "note": "Its form is shallow in r²SCAN, and may ionise in a larger cell.", "r²SCAN": 0.0}, {"member": "cell 6, site 132", "note": "Its form is shallow in r²SCAN, and may ionise in a larger cell.", "r²SCAN": 0.04}, {"member": "cell 6, site 148", "r²SCAN": 0.08}, {"member": "cell 6, site 82", "note": "Its form is shallow in r²SCAN, and may ionise in a larger cell.", "r²SCAN": 0.18}, {"member": "cell 7, site 131", "r²SCAN": 0.05}, {"member": "cell 7, site 147", "r²SCAN": 0.03}, {"member": "cell 7, site 151", "r²SCAN": -0.05}]}, {"quantity": "the change from the perfect film in the number of the cell's O with an initial-state shift of over +0.8 eV at charge 0", "methods_and_checks": ["Plane-wave PAW DFT in VASP 6.6.1, with the potentials In_d, Ga_d_GW, Zn, O and H, at 450 eV, in a periodic amorphous cell of about 72 metal atoms, made self-consistent at the one k-point (¼, ¼, ¼). Each run begins with a rough one in PBEsol, which in a charged cell gives a BRMIX warning, as it starts from neutral atoms. Every run is a single point at a structure that r²SCAN relaxed in our DFT code, in a cell that a learned potential had quenched. A defect's structure is a minimum from a search about one site. It needn't be the lowest there, nor its charge the stable one. The cell has one defect for about 100 O, and a uniform background cancels any charge. Its O are matched to the perfect film's by the least movement, which also names any vacant site, and a distance from the defect is from the nearest of that site and its H. r²SCAN and LAK are meta-GGAs, and HSE06 is a screened hybrid. A shift is a core electron's binding energy, as XPS sees it, less its element's mean in the perfect cell. An initial-state shift has no hole, and is that of the depth of r²SCAN's 1s level, for the metals too. A shift with the hole comes from the cost in total energy of taking an electron from one atom's O 1s, In 3d, Ga 2p or Zn 2p shell and out of the cell, while the valence electrons relax, without spin, and the atoms and the other core electrons are held. That cost less the 1s level's depth is set against its mean over eight O, or two atoms of that metal, drawn at random from the perfect cell, and the difference is added to the initial-state shift. A defect's cell is aligned with the perfect one on the levels of the half of the atoms that lie furthest from the defect. The atoms described are any hydroxyl's O, the nearest metal to any H on metal and, where electrons are trapped, the nearby metal or pair of metals whose spheres gain most s electrons in r²SCAN. Beside an H, those must also match the metals that hold the electrons in our DFT code. If that leaves no O or no metal, the most changed one is added, which is that within 4 Å whose 1s level the defect moves most, up or down. In, Ga and Zn count as bonded to O within 2.65, 2.35 and 2.5 Å, and to H within 2.45, 2.2 and 2.25, and H to O within 1.3. An initial-state shift can have the wrong sign beside a defect: in our first 450 or so defects, r²SCAN's hole added 0.4 to 1.0 eV at a hydroxyl, and took 0.3 to 1.0 eV from a metal with trapped electrons, 0.2 ± 0.1 from a hydride's metal and 0.1 ± 0.2 from an O beside a vacancy. Beside a charged defect that was alone, with no free carriers, the shifts would be roughly 0.2 eV higher for each positive charge and lower for each negative one, which can be 100% of them, and that isn't added. The few drawn atoms leave the zero of the shifts with a hole unsure by about 0.04 eV, or 8% of a shift of 0.5 eV. In five defects' cells, a cutoff of 600 eV or four k-points moved r²SCAN's shifts by at most 0.01 eV, or 2% of their mean size. Between gases, such shifts were within about 5% of those of PySCF with all electrons, though each metal had only two or three gases. No larger cell was tried, and no second code has repeated a film. Against hydroxyls' measured O 1s shifts in eight crystalline hydroxides and oxyhydroxides, r²SCAN's were 14% (0.16 eV) off on average, mostly too small, which passes our bar of 25%. LAK's and HSE06's were 12% off. In amorphous InGaZnO₄, ZnGa₂O₄ and ZnAl₂O₄, seven separations of O 1s from a metal's line, less the same in that metal's own oxide, were 92% (0.23 eV) off in r²SCAN, which misses that bar, though the sources themselves scatter by 0.1 to 0.3 eV. The shifts of metal–metal bonds in GaSe and InSe had the right sign and were 33% too small, but are too few for a test. No shift at a vacancy or a hydride was checked."], "members": [{"member": "cell 1, site 74", "r²SCAN": 0.0}, {"member": "cell 1, site 76", "note": "Its form is shallow in r²SCAN, and may ionise in a larger cell.", "r²SCAN": 0.0}, {"member": "cell 1, site 87", "r²SCAN": 0.0}, {"member": "cell 1, site 97", "r²SCAN": 0.0}, {"member": "cell 2, site 108", "r²SCAN": 0.0}, {"member": "cell 2, site 135", "note": "Its form is shallow in r²SCAN, and may ionise in a larger cell.", "r²SCAN": 0.0}, {"member": "cell 2, site 75", "r²SCAN": 0.0}, {"member": "cell 2, site 93", "r²SCAN": 0.0}, {"member": "cell 3, site 123", "r²SCAN": -1.0}, {"member": "cell 3, site 153", "r²SCAN": -1.0}, {"member": "cell 3, site 90", "r²SCAN": -1.0}, {"member": "cell 4, site 109", "note": "Its form leaves a lasting rearrangement of the film.", "r²SCAN": 0.0}, {"member": "cell 4, site 139", "r²SCAN": 0.0}, {"member": "cell 4, site 161", "note": "Its form is shallow in r²SCAN, and may ionise in a larger cell. Its form leaves a lasting rearrangement of the film.", "r²SCAN": 1.0}, {"member": "cell 5, site 105", "note": "Its form relaxes to another structure in HSE06.", "r²SCAN": 0.0}, {"member": "cell 5, site 127", "r²SCAN": 0.0}, {"member": "cell 5, site 148", "r²SCAN": 0.0}, {"member": "cell 5, site 97", "r²SCAN": 0.0}, {"member": "cell 6, site 116", "note": "Its form is shallow in r²SCAN, and may ionise in a larger cell.", "r²SCAN": 0.0}, {"member": "cell 6, site 132", "note": "Its form is shallow in r²SCAN, and may ionise in a larger cell.", "r²SCAN": 0.0}, {"member": "cell 6, site 148", "r²SCAN": 0.0}, {"member": "cell 6, site 82", "note": "Its form is shallow in r²SCAN, and may ionise in a larger cell.", "r²SCAN": 0.0}, {"member": "cell 7, site 131", "r²SCAN": 0.0}, {"member": "cell 7, site 147", "r²SCAN": 1.0}, {"member": "cell 7, site 151", "r²SCAN": 0.0}]}, {"quantity": "the change from the perfect film in the mean initial-state shift of the O within 4 Å of the defect at charge +2, in eV", "methods_and_checks": ["Plane-wave PAW DFT in VASP 6.6.1, with the potentials In_d, Ga_d_GW, Zn, O and H, at 450 eV, in a periodic amorphous cell of about 72 metal atoms, made self-consistent at the one k-point (¼, ¼, ¼). Each run begins with a rough one in PBEsol, which in a charged cell gives a BRMIX warning, as it starts from neutral atoms. Every run is a single point at a structure that r²SCAN relaxed in our DFT code, in a cell that a learned potential had quenched. A defect's structure is a minimum from a search about one site. It needn't be the lowest there, nor its charge the stable one. The cell has one defect for about 100 O, and a uniform background cancels any charge. Its O are matched to the perfect film's by the least movement, which also names any vacant site, and a distance from the defect is from the nearest of that site and its H. r²SCAN and LAK are meta-GGAs, and HSE06 is a screened hybrid. A shift is a core electron's binding energy, as XPS sees it, less its element's mean in the perfect cell. An initial-state shift has no hole, and is that of the depth of r²SCAN's 1s level, for the metals too. A shift with the hole comes from the cost in total energy of taking an electron from one atom's O 1s, In 3d, Ga 2p or Zn 2p shell and out of the cell, while the valence electrons relax, without spin, and the atoms and the other core electrons are held. That cost less the 1s level's depth is set against its mean over eight O, or two atoms of that metal, drawn at random from the perfect cell, and the difference is added to the initial-state shift. A defect's cell is aligned with the perfect one on the levels of the half of the atoms that lie furthest from the defect. The atoms described are any hydroxyl's O, the nearest metal to any H on metal and, where electrons are trapped, the nearby metal or pair of metals whose spheres gain most s electrons in r²SCAN. Beside an H, those must also match the metals that hold the electrons in our DFT code. If that leaves no O or no metal, the most changed one is added, which is that within 4 Å whose 1s level the defect moves most, up or down. In, Ga and Zn count as bonded to O within 2.65, 2.35 and 2.5 Å, and to H within 2.45, 2.2 and 2.25, and H to O within 1.3. An initial-state shift can have the wrong sign beside a defect: in our first 450 or so defects, r²SCAN's hole added 0.4 to 1.0 eV at a hydroxyl, and took 0.3 to 1.0 eV from a metal with trapped electrons, 0.2 ± 0.1 from a hydride's metal and 0.1 ± 0.2 from an O beside a vacancy. Beside a charged defect that was alone, with no free carriers, the shifts would be roughly 0.2 eV higher for each positive charge and lower for each negative one, which can be 100% of them, and that isn't added. The few drawn atoms leave the zero of the shifts with a hole unsure by about 0.04 eV, or 8% of a shift of 0.5 eV. In five defects' cells, a cutoff of 600 eV or four k-points moved r²SCAN's shifts by at most 0.01 eV, or 2% of their mean size. Between gases, such shifts were within about 5% of those of PySCF with all electrons, though each metal had only two or three gases. No larger cell was tried, and no second code has repeated a film. Against hydroxyls' measured O 1s shifts in eight crystalline hydroxides and oxyhydroxides, r²SCAN's were 14% (0.16 eV) off on average, mostly too small, which passes our bar of 25%. LAK's and HSE06's were 12% off. In amorphous InGaZnO₄, ZnGa₂O₄ and ZnAl₂O₄, seven separations of O 1s from a metal's line, less the same in that metal's own oxide, were 92% (0.23 eV) off in r²SCAN, which misses that bar, though the sources themselves scatter by 0.1 to 0.3 eV. The shifts of metal–metal bonds in GaSe and InSe had the right sign and were 33% too small, but are too few for a test. No shift at a vacancy or a hydride was checked."], "members": [{"member": "cell 1, site 74", "r²SCAN": 0.34}, {"member": "cell 1, site 76", "r²SCAN": 0.18}, {"member": "cell 1, site 87", "r²SCAN": 0.17}, {"member": "cell 1, site 97"}, {"member": "cell 2, site 108", "r²SCAN": 0.03}, {"member": "cell 2, site 135", "r²SCAN": 0.19}, {"member": "cell 2, site 75", "r²SCAN": 0.18}, {"member": "cell 2, site 93", "r²SCAN": 0.09}, {"member": "cell 3, site 123", "r²SCAN": 0.42}, {"member": "cell 3, site 139", "r²SCAN": 0.03}, {"member": "cell 3, site 153", "note": "Its form leaves a lasting rearrangement of the film. Its form lies over another that a wider search found at its site. Its form relaxes to another structure in HSE06."}, {"r²SCAN": 0.05}, {"member": "cell 3, site 90", "note": "Its form lies over another that a wider search found at its site.", "r²SCAN": -0.07}, {"member": "cell 4, site 109", "note": "Its form leaves a lasting rearrangement of the film.", "r²SCAN": -0.05}, {"member": "cell 4, site 126", "note": "Its form leaves a lasting rearrangement of the film. Its form relaxes to another structure in HSE06.", "r²SCAN": 0.04}, {"member": "cell 4, site 139", "r²SCAN": 0.24}, {"member": "cell 4, site 161", "note": "Its form leaves a lasting rearrangement of the film. Its form lies over another that a wider search found at its site.", "r²SCAN": -0.25}, {"member": "cell 5, site 105", "r²SCAN": 0.15}, {"member": "cell 5, site 127", "r²SCAN": 0.22}, {"member": "cell 5, site 148", "note": "Its form leaves a lasting rearrangement of the film.", "r²SCAN": 0.2}, {"member": "cell 5, site 97", "note": "Its form leaves a lasting rearrangement of the film.", "r²SCAN": 0.13}, {"member": "cell 6, site 116", "note": "Its form lies over another that a wider search found at its site.", "r²SCAN": 0.18}, {"member": "cell 6, site 116, from a later search", "note": "Its form leaves a lasting rearrangement of the film.", "r²SCAN": 0.1}, {"member": "cell 6, site 132", "r²SCAN": 0.36}, {"member": "cell 6, site 148", "r²SCAN": 0.2}, {"member": "cell 6, site 82", "r²SCAN": 0.18}, {"member": "cell 7, site 108", "note": "Its form lies over another that a wider search found at its site. Its form relaxes to another structure in HSE06."}, {"member": "cell 7, site 108, from a later search", "note": "Its form leaves a lasting rearrangement of the film.", "r²SCAN": 0.2}, {"member": "cell 7, site 131", "note": "Its form leaves a lasting rearrangement of the film.", "r²SCAN": -0.08}, {"member": "cell 7, site 147", "note": "Its form leaves a lasting rearrangement of the film.", "r²SCAN": 0.22}, {"member": "cell 7, site 151", "note": "Its form leaves a lasting rearrangement of the film. Its form lies over another that a wider search found at its site.", "r²SCAN": 0.23}, {"member": "cell 7, site 151, from a later search", "r²SCAN": 0.2}]}, {"quantity": "the change from the perfect film in the number of the cell's O with an initial-state shift of over +0.8 eV at charge +2", "methods_and_checks": ["Plane-wave PAW DFT in VASP 6.6.1, with the potentials In_d, Ga_d_GW, Zn, O and H, at 450 eV, in a periodic amorphous cell of about 72 metal atoms, made self-consistent at the one k-point (¼, ¼, ¼). Each run begins with a rough one in PBEsol, which in a charged cell gives a BRMIX warning, as it starts from neutral atoms. Every run is a single point at a structure that r²SCAN relaxed in our DFT code, in a cell that a learned potential had quenched. A defect's structure is a minimum from a search about one site. It needn't be the lowest there, nor its charge the stable one. The cell has one defect for about 100 O, and a uniform background cancels any charge. Its O are matched to the perfect film's by the least movement, which also names any vacant site, and a distance from the defect is from the nearest of that site and its H. r²SCAN and LAK are meta-GGAs, and HSE06 is a screened hybrid. A shift is a core electron's binding energy, as XPS sees it, less its element's mean in the perfect cell. An initial-state shift has no hole, and is that of the depth of r²SCAN's 1s level, for the metals too. A shift with the hole comes from the cost in total energy of taking an electron from one atom's O 1s, In 3d, Ga 2p or Zn 2p shell and out of the cell, while the valence electrons relax, without spin, and the atoms and the other core electrons are held. That cost less the 1s level's depth is set against its mean over eight O, or two atoms of that metal, drawn at random from the perfect cell, and the difference is added to the initial-state shift. A defect's cell is aligned with the perfect one on the levels of the half of the atoms that lie furthest from the defect. The atoms described are any hydroxyl's O, the nearest metal to any H on metal and, where electrons are trapped, the nearby metal or pair of metals whose spheres gain most s electrons in r²SCAN. Beside an H, those must also match the metals that hold the electrons in our DFT code. If that leaves no O or no metal, the most changed one is added, which is that within 4 Å whose 1s level the defect moves most, up or down. In, Ga and Zn count as bonded to O within 2.65, 2.35 and 2.5 Å, and to H within 2.45, 2.2 and 2.25, and H to O within 1.3. An initial-state shift can have the wrong sign beside a defect: in our first 450 or so defects, r²SCAN's hole added 0.4 to 1.0 eV at a hydroxyl, and took 0.3 to 1.0 eV from a metal with trapped electrons, 0.2 ± 0.1 from a hydride's metal and 0.1 ± 0.2 from an O beside a vacancy. Beside a charged defect that was alone, with no free carriers, the shifts would be roughly 0.2 eV higher for each positive charge and lower for each negative one, which can be 100% of them, and that isn't added. The few drawn atoms leave the zero of the shifts with a hole unsure by about 0.04 eV, or 8% of a shift of 0.5 eV. In five defects' cells, a cutoff of 600 eV or four k-points moved r²SCAN's shifts by at most 0.01 eV, or 2% of their mean size. Between gases, such shifts were within about 5% of those of PySCF with all electrons, though each metal had only two or three gases. No larger cell was tried, and no second code has repeated a film. Against hydroxyls' measured O 1s shifts in eight crystalline hydroxides and oxyhydroxides, r²SCAN's were 14% (0.16 eV) off on average, mostly too small, which passes our bar of 25%. LAK's and HSE06's were 12% off. In amorphous InGaZnO₄, ZnGa₂O₄ and ZnAl₂O₄, seven separations of O 1s from a metal's line, less the same in that metal's own oxide, were 92% (0.23 eV) off in r²SCAN, which misses that bar, though the sources themselves scatter by 0.1 to 0.3 eV. The shifts of metal–metal bonds in GaSe and InSe had the right sign and were 33% too small, but are too few for a test. No shift at a vacancy or a hydride was checked."], "members": [{"member": "cell 1, site 74", "r²SCAN": 0.0}, {"member": "cell 1, site 76", "r²SCAN": 0.0}, {"member": "cell 1, site 87", "r²SCAN": 0.0}, {"member": "cell 1, site 97", "r²SCAN": 0.0}, {"member": "cell 2, site 108", "r²SCAN": 0.0}, {"member": "cell 2, site 135", "r²SCAN": 0.0}, {"member": "cell 2, site 75", "r²SCAN": 0.0}, {"member": "cell 2, site 93", "r²SCAN": 0.0}, {"member": "cell 3, site 123", "r²SCAN": -1.0}, {"member": "cell 3, site 139", "r²SCAN": -1.0}, {"member": "cell 3, site 153", "note": "Its form leaves a lasting rearrangement of the film. Its form lies over another that a wider search found at its site. Its form relaxes to another structure in HSE06.", "r²SCAN": -1.0}, {"r²SCAN": 0.0}, {"member": "cell 3, site 90", "note": "Its form lies over another that a wider search found at its site.", "r²SCAN": 1.0}, {"member": "cell 4, site 109", "note": "Its form leaves a lasting rearrangement of the film.", "r²SCAN": 1.0}, {"member": "cell 4, site 126", "note": "Its form leaves a lasting rearrangement of the film. Its form relaxes to another structure in HSE06.", "r²SCAN": 0.0}, {"member": "cell 4, site 139", "r²SCAN": 1.0}, {"member": "cell 4, site 161", "note": "Its form leaves a lasting rearrangement of the film. Its form lies over another that a wider search found at its site.", "r²SCAN": 0.0}, {"member": "cell 5, site 105", "r²SCAN": 0.0}, {"member": "cell 5, site 127", "r²SCAN": 1.0}, {"member": "cell 5, site 148", "note": "Its form leaves a lasting rearrangement of the film.", "r²SCAN": 0.0}, {"member": "cell 5, site 97", "note": "Its form leaves a lasting rearrangement of the film.", "r²SCAN": 0.0}, {"member": "cell 6, site 116", "note": "Its form lies over another that a wider search found at its site.", "r²SCAN": 0.0}, {"member": "cell 6, site 116, from a later search", "note": "Its form leaves a lasting rearrangement of the film.", "r²SCAN": 0.0}, {"member": "cell 6, site 132", "r²SCAN": 1.0}, {"member": "cell 6, site 148", "r²SCAN": 0.0}, {"member": "cell 6, site 82", "r²SCAN": 3.0}, {"member": "cell 7, site 108", "note": "Its form lies over another that a wider search found at its site. Its form relaxes to another structure in HSE06.", "r²SCAN": 0.0}, {"member": "cell 7, site 108, from a later search", "note": "Its form leaves a lasting rearrangement of the film.", "r²SCAN": 0.0}, {"member": "cell 7, site 131", "note": "Its form leaves a lasting rearrangement of the film.", "r²SCAN": 1.0}, {"member": "cell 7, site 147", "note": "Its form leaves a lasting rearrangement of the film.", "r²SCAN": 0.0}, {"member": "cell 7, site 151", "note": "Its form leaves a lasting rearrangement of the film. Its form lies over another that a wider search found at its site.", "r²SCAN": 0.0}, {"member": "cell 7, site 151, from a later search", "r²SCAN": 0.0}]}, {"quantity": "the In 3d shift of a metal with a share of the trapped electrons at charge 0, with the hole, in eV", "methods_and_checks": ["Plane-wave PAW DFT in VASP 6.6.1, with the potentials In_d, Ga_d_GW, Zn, O and H, at 450 eV, in a periodic amorphous cell of about 72 metal atoms, made self-consistent at the one k-point (¼, ¼, ¼). Each run begins with a rough one in PBEsol, which in a charged cell gives a BRMIX warning, as it starts from neutral atoms. Every run is a single point at a structure that r²SCAN relaxed in our DFT code, in a cell that a learned potential had quenched. A defect's structure is a minimum from a search about one site. It needn't be the lowest there, nor its charge the stable one. The cell has one defect for about 100 O, and a uniform background cancels any charge. Its O are matched to the perfect film's by the least movement, which also names any vacant site, and a distance from the defect is from the nearest of that site and its H. r²SCAN and LAK are meta-GGAs, and HSE06 is a screened hybrid. A shift is a core electron's binding energy, as XPS sees it, less its element's mean in the perfect cell. An initial-state shift has no hole, and is that of the depth of r²SCAN's 1s level, for the metals too. A shift with the hole comes from the cost in total energy of taking an electron from one atom's O 1s, In 3d, Ga 2p or Zn 2p shell and out of the cell, while the valence electrons relax, without spin, and the atoms and the other core electrons are held. That cost less the 1s level's depth is set against its mean over eight O, or two atoms of that metal, drawn at random from the perfect cell, and the difference is added to the initial-state shift. A defect's cell is aligned with the perfect one on the levels of the half of the atoms that lie furthest from the defect. The atoms described are any hydroxyl's O, the nearest metal to any H on metal and, where electrons are trapped, the nearby metal or pair of metals whose spheres gain most s electrons in r²SCAN. Beside an H, those must also match the metals that hold the electrons in our DFT code. If that leaves no O or no metal, the most changed one is added, which is that within 4 Å whose 1s level the defect moves most, up or down. In, Ga and Zn count as bonded to O within 2.65, 2.35 and 2.5 Å, and to H within 2.45, 2.2 and 2.25, and H to O within 1.3. An initial-state shift can have the wrong sign beside a defect: in our first 450 or so defects, r²SCAN's hole added 0.4 to 1.0 eV at a hydroxyl, and took 0.3 to 1.0 eV from a metal with trapped electrons, 0.2 ± 0.1 from a hydride's metal and 0.1 ± 0.2 from an O beside a vacancy. Beside a charged defect that was alone, with no free carriers, the shifts would be roughly 0.2 eV higher for each positive charge and lower for each negative one, which can be 100% of them, and that isn't added. The few drawn atoms leave the zero of the shifts with a hole unsure by about 0.04 eV, or 8% of a shift of 0.5 eV. In five defects' cells, a cutoff of 600 eV or four k-points moved r²SCAN's shifts by at most 0.01 eV, or 2% of their mean size. Between gases, such shifts were within about 5% of those of PySCF with all electrons, though each metal had only two or three gases. No larger cell was tried, and no second code has repeated a film. Against hydroxyls' measured O 1s shifts in eight crystalline hydroxides and oxyhydroxides, r²SCAN's were 14% (0.16 eV) off on average, mostly too small, which passes our bar of 25%. LAK's and HSE06's were 12% off. In amorphous InGaZnO₄, ZnGa₂O₄ and ZnAl₂O₄, seven separations of O 1s from a metal's line, less the same in that metal's own oxide, were 92% (0.23 eV) off in r²SCAN, which misses that bar, though the sources themselves scatter by 0.1 to 0.3 eV. The shifts of metal–metal bonds in GaSe and InSe had the right sign and were 33% too small, but are too few for a test. No shift at a vacancy or a hydride was checked."], "members": [{"member": "cell 1, site 74, In 10 (3 O)", "r²SCAN": -0.13, "LAK": -0.09, "HSE06": -0.18}, {"member": "cell 1, site 76, In 7 (5 O)", "note": "Its form is shallow in r²SCAN, and may ionise in a larger cell.", "r²SCAN": -0.05, "LAK": -0.07, "HSE06": -0.13}, {"member": "cell 1, site 87, In 25 (4 O)", "r²SCAN": -0.25, "LAK": -0.28, "HSE06": -0.29}, {"member": "cell 1, site 87, In 8 (5 O)", "r²SCAN": -0.01, "LAK": -0.05, "HSE06": -0.06}, {"member": "cell 1, site 97, In 21 (4 O)", "r²SCAN": -0.07, "LAK": -0.08, "HSE06": -0.11}, {"member": "cell 2, site 108, In 16 (4 O)", "r²SCAN": 0.2, "LAK": 0.2, "HSE06": 0.19}, {"member": "cell 2, site 108, In 29 (3 O)", "r²SCAN": 0.07, "LAK": 0.06, "HSE06": 0.07}, {"member": "cell 2, site 135, In 6 (4 O)", "note": "Its form is shallow in r²SCAN, and may ionise in a larger cell.", "r²SCAN": -0.63, "LAK": -0.7, "HSE06": -0.78}, {"member": "cell 2, site 75, In 20 (3 O)", "r²SCAN": -0.35, "HSE06": -0.43}, {"member": "cell 2, site 93, In 11 (4 O)", "r²SCAN": -0.1, "LAK": -0.09}, {"LAK": -0.17, "HSE06": -0.21}, {"member": "cell 3, site 90, In 34 (4 O)", "r²SCAN": -0.13, "LAK": -0.15, "HSE06": -0.22}, {"note": "Its form leaves a lasting rearrangement of the film.", "r²SCAN": -0.07, "LAK": -0.04}, {"r²SCAN": -0.34, "HSE06": -0.43}, {"note": "Its form relaxes to another structure in HSE06.", "r²SCAN": -0.55, "LAK": -0.63, "HSE06": -0.64}, {"member": "cell 5, site 127, In 12 (3 O)", "r²SCAN": -0.2, "LAK": -0.28, "HSE06": -0.24}, {"member": "cell 5, site 148, In 13 (3 O)", "r²SCAN": 0.02, "LAK": -0.01, "HSE06": 0.02}, {"member": "cell 5, site 148, In 22 (4 O)", "r²SCAN": 0.07, "LAK": 0.04, "HSE06": 0.04}, {"member": "cell 5, site 97, In 18 (3 O)", "r²SCAN": -0.22}, {"member": "cell 6, site 116, In 14 (3 O)", "note": "Its form is shallow in r²SCAN, and may ionise in a larger cell.", "r²SCAN": -0.46, "LAK": -0.5, "HSE06": -0.58}, {"member": "cell 6, site 132, In 31 (5 O)", "note": "Its form is shallow in r²SCAN, and may ionise in a larger cell.", "LAK": -0.48, "HSE06": -0.58}, {"member": "cell 6, site 148, In 5 (4 O)", "r²SCAN": -0.44, "LAK": -0.45}, {"member": "cell 6, site 82, In 1 (5 O)", "note": "Its form is shallow in r²SCAN, and may ionise in a larger cell.", "r²SCAN": -0.58, "LAK": -0.6, "HSE06": -0.73}, {"r²SCAN": -0.13, "LAK": -0.13, "HSE06": -0.16}, {"member": "cell 7, site 147, In 2 (4 O)", "r²SCAN": 0.08, "LAK": 0.08, "HSE06": 0.07}, {"member": "cell 7, site 151, In 23 (3 O)", "r²SCAN": -0.28, "LAK": -0.29, "HSE06": -0.29}]}, {"quantity": "the O 1s shift of the most changed O within 4 Å at charge 0, with the hole, in eV", "methods_and_checks": ["Plane-wave PAW DFT in VASP 6.6.1, with the potentials In_d, Ga_d_GW, Zn, O and H, at 450 eV, in a periodic amorphous cell of about 72 metal atoms, made self-consistent at the one k-point (¼, ¼, ¼). Each run begins with a rough one in PBEsol, which in a charged cell gives a BRMIX warning, as it starts from neutral atoms. Every run is a single point at a structure that r²SCAN relaxed in our DFT code, in a cell that a learned potential had quenched. A defect's structure is a minimum from a search about one site. It needn't be the lowest there, nor its charge the stable one. The cell has one defect for about 100 O, and a uniform background cancels any charge. Its O are matched to the perfect film's by the least movement, which also names any vacant site, and a distance from the defect is from the nearest of that site and its H. r²SCAN and LAK are meta-GGAs, and HSE06 is a screened hybrid. A shift is a core electron's binding energy, as XPS sees it, less its element's mean in the perfect cell. An initial-state shift has no hole, and is that of the depth of r²SCAN's 1s level, for the metals too. A shift with the hole comes from the cost in total energy of taking an electron from one atom's O 1s, In 3d, Ga 2p or Zn 2p shell and out of the cell, while the valence electrons relax, without spin, and the atoms and the other core electrons are held. That cost less the 1s level's depth is set against its mean over eight O, or two atoms of that metal, drawn at random from the perfect cell, and the difference is added to the initial-state shift. A defect's cell is aligned with the perfect one on the levels of the half of the atoms that lie furthest from the defect. The atoms described are any hydroxyl's O, the nearest metal to any H on metal and, where electrons are trapped, the nearby metal or pair of metals whose spheres gain most s electrons in r²SCAN. Beside an H, those must also match the metals that hold the electrons in our DFT code. If that leaves no O or no metal, the most changed one is added, which is that within 4 Å whose 1s level the defect moves most, up or down. In, Ga and Zn count as bonded to O within 2.65, 2.35 and 2.5 Å, and to H within 2.45, 2.2 and 2.25, and H to O within 1.3. An initial-state shift can have the wrong sign beside a defect: in our first 450 or so defects, r²SCAN's hole added 0.4 to 1.0 eV at a hydroxyl, and took 0.3 to 1.0 eV from a metal with trapped electrons, 0.2 ± 0.1 from a hydride's metal and 0.1 ± 0.2 from an O beside a vacancy. Beside a charged defect that was alone, with no free carriers, the shifts would be roughly 0.2 eV higher for each positive charge and lower for each negative one, which can be 100% of them, and that isn't added. The few drawn atoms leave the zero of the shifts with a hole unsure by about 0.04 eV, or 8% of a shift of 0.5 eV. In five defects' cells, a cutoff of 600 eV or four k-points moved r²SCAN's shifts by at most 0.01 eV, or 2% of their mean size. Between gases, such shifts were within about 5% of those of PySCF with all electrons, though each metal had only two or three gases. No larger cell was tried, and no second code has repeated a film. Against hydroxyls' measured O 1s shifts in eight crystalline hydroxides and oxyhydroxides, r²SCAN's were 14% (0.16 eV) off on average, mostly too small, which passes our bar of 25%. LAK's and HSE06's were 12% off. In amorphous InGaZnO₄, ZnGa₂O₄ and ZnAl₂O₄, seven separations of O 1s from a metal's line, less the same in that metal's own oxide, were 92% (0.23 eV) off in r²SCAN, which misses that bar, though the sources themselves scatter by 0.1 to 0.3 eV. The shifts of metal–metal bonds in GaSe and InSe had the right sign and were 33% too small, but are too few for a test. No shift at a vacancy or a hydride was checked."], "members": [{"member": "cell 1, site 74, O 115 (In3Zn)", "r²SCAN": 0.06, "LAK": 0.06, "HSE06": 0.03}, {"member": "cell 1, site 76, O 95 (In2Zn2)", "note": "Its form is shallow in r²SCAN, and may ionise in a larger cell.", "r²SCAN": -0.15, "LAK": -0.18, "HSE06": -0.18}, {"member": "cell 1, site 87, O 80 (In2Zn2)", "r²SCAN": -0.34, "LAK": -0.37, "HSE06": -0.36}, {"member": "cell 1, site 97, O 102 (In2Zn2)", "r²SCAN": 0.22, "LAK": 0.19, "HSE06": 0.2}, {"member": "cell 2, site 108, O 118 (InZn3)", "r²SCAN": 0.26, "LAK": 0.25, "HSE06": 0.24}, {"member": "cell 2, site 135, O 74 (In3)", "note": "Its form is shallow in r²SCAN, and may ionise in a larger cell.", "r²SCAN": -0.11, "LAK": -0.13, "HSE06": -0.15}, {"member": "cell 2, site 75, O 77 (In2Zn2)", "r²SCAN": 0.23, "LAK": 0.2, "HSE06": 0.21}, {"member": "cell 2, site 93, O 121 (InZn3)", "r²SCAN": 0.16, "LAK": 0.15}, {"r²SCAN": 0.22, "LAK": 0.17, "HSE06": 0.18}, {"LAK": -0.46, "HSE06": -0.45}, {"member": "cell 3, site 90, O 113 (InZn3)", "r²SCAN": -0.44, "LAK": -0.5, "HSE06": -0.48}, {"note": "Its form leaves a lasting rearrangement of the film.", "r²SCAN": -0.52, "LAK": -0.52, "HSE06": -0.54}, {"r²SCAN": 0.7, "LAK": 0.67, "HSE06": 0.7}, {"member": "cell 4, site 161, O 137 (In2Zn2)", "note": "Its form is shallow in r²SCAN, and may ionise in a larger cell. Its form leaves a lasting rearrangement of the film.", "r²SCAN": 0.08, "LAK": 0.05, "HSE06": 0.07}, {"note": "Its form relaxes to another structure in HSE06.", "r²SCAN": -0.41, "LAK": -0.43, "HSE06": -0.47}, {"member": "cell 5, site 127, O 151 (In2Zn2)", "r²SCAN": 0.03, "LAK": 0.03, "HSE06": 0.01}, {"member": "cell 5, site 148, O 78 (In4)", "r²SCAN": -0.24, "LAK": -0.23, "HSE06": -0.22}, {"member": "cell 5, site 97, O 127 (In2Zn2)", "r²SCAN": -0.06, "LAK": -0.07, "HSE06": -0.06}, {"member": "cell 6, site 116, O 91 (In3Zn)", "note": "Its form is shallow in r²SCAN, and may ionise in a larger cell.", "r²SCAN": -0.02, "LAK": -0.03, "HSE06": -0.04}, {"note": "Its form is shallow in r²SCAN, and may ionise in a larger cell.", "r²SCAN": 0.08, "LAK": 0.05, "HSE06": 0.04}, {"r²SCAN": 0.13, "HSE06": 0.11}, {"member": "cell 6, site 82, O 157 (In2Zn2)", "note": "Its form is shallow in r²SCAN, and may ionise in a larger cell.", "r²SCAN": 0.1, "LAK": 0.06, "HSE06": 0.07}, {"LAK": 0.09, "HSE06": 0.1}, {"member": "cell 7, site 147, O 102 (InZn3)", "r²SCAN": 0.09, "LAK": 0.04, "HSE06": 0.03}, {"member": "cell 7, site 151, O 104 (In2Zn)", "r²SCAN": -0.43, "LAK": -0.42, "HSE06": -0.45}]}, {"quantity": "the O 1s shift of the most changed O within 4 Å at charge +2, with the hole, in eV", "methods_and_checks": ["Plane-wave PAW DFT in VASP 6.6.1, with the potentials In_d, Ga_d_GW, Zn, O and H, at 450 eV, in a periodic amorphous cell of about 72 metal atoms, made self-consistent at the one k-point (¼, ¼, ¼). Each run begins with a rough one in PBEsol, which in a charged cell gives a BRMIX warning, as it starts from neutral atoms. Every run is a single point at a structure that r²SCAN relaxed in our DFT code, in a cell that a learned potential had quenched. A defect's structure is a minimum from a search about one site. It needn't be the lowest there, nor its charge the stable one. The cell has one defect for about 100 O, and a uniform background cancels any charge. Its O are matched to the perfect film's by the least movement, which also names any vacant site, and a distance from the defect is from the nearest of that site and its H. r²SCAN and LAK are meta-GGAs, and HSE06 is a screened hybrid. A shift is a core electron's binding energy, as XPS sees it, less its element's mean in the perfect cell. An initial-state shift has no hole, and is that of the depth of r²SCAN's 1s level, for the metals too. A shift with the hole comes from the cost in total energy of taking an electron from one atom's O 1s, In 3d, Ga 2p or Zn 2p shell and out of the cell, while the valence electrons relax, without spin, and the atoms and the other core electrons are held. That cost less the 1s level's depth is set against its mean over eight O, or two atoms of that metal, drawn at random from the perfect cell, and the difference is added to the initial-state shift. A defect's cell is aligned with the perfect one on the levels of the half of the atoms that lie furthest from the defect. The atoms described are any hydroxyl's O, the nearest metal to any H on metal and, where electrons are trapped, the nearby metal or pair of metals whose spheres gain most s electrons in r²SCAN. Beside an H, those must also match the metals that hold the electrons in our DFT code. If that leaves no O or no metal, the most changed one is added, which is that within 4 Å whose 1s level the defect moves most, up or down. In, Ga and Zn count as bonded to O within 2.65, 2.35 and 2.5 Å, and to H within 2.45, 2.2 and 2.25, and H to O within 1.3. An initial-state shift can have the wrong sign beside a defect: in our first 450 or so defects, r²SCAN's hole added 0.4 to 1.0 eV at a hydroxyl, and took 0.3 to 1.0 eV from a metal with trapped electrons, 0.2 ± 0.1 from a hydride's metal and 0.1 ± 0.2 from an O beside a vacancy. Beside a charged defect that was alone, with no free carriers, the shifts would be roughly 0.2 eV higher for each positive charge and lower for each negative one, which can be 100% of them, and that isn't added. The few drawn atoms leave the zero of the shifts with a hole unsure by about 0.04 eV, or 8% of a shift of 0.5 eV. In five defects' cells, a cutoff of 600 eV or four k-points moved r²SCAN's shifts by at most 0.01 eV, or 2% of their mean size. Between gases, such shifts were within about 5% of those of PySCF with all electrons, though each metal had only two or three gases. No larger cell was tried, and no second code has repeated a film. Against hydroxyls' measured O 1s shifts in eight crystalline hydroxides and oxyhydroxides, r²SCAN's were 14% (0.16 eV) off on average, mostly too small, which passes our bar of 25%. LAK's and HSE06's were 12% off. In amorphous InGaZnO₄, ZnGa₂O₄ and ZnAl₂O₄, seven separations of O 1s from a metal's line, less the same in that metal's own oxide, were 92% (0.23 eV) off in r²SCAN, which misses that bar, though the sources themselves scatter by 0.1 to 0.3 eV. The shifts of metal–metal bonds in GaSe and InSe had the right sign and were 33% too small, but are too few for a test. No shift at a vacancy or a hydride was checked."], "members": [{"member": "cell 1, site 74, O 127 (In2Zn2)", "r²SCAN": 0.34, "LAK": 0.36, "HSE06": 0.35}, {"member": "cell 1, site 76, O 90 (In3Zn)", "r²SCAN": 0.39, "LAK": 0.4, "HSE06": 0.43}, {"member": "cell 1, site 87, O 104 (In2Zn2)", "r²SCAN": 0.44, "LAK": 0.42, "HSE06": 0.45}, {"member": "cell 1, site 97, O 140 (In2Zn)", "r²SCAN": 0.23, "HSE06": 0.25}, {"member": "cell 2, site 108, O 107 (In3Zn)", "r²SCAN": 0.11}, {"member": "cell 2, site 135, O 96 (In4)", "r²SCAN": 0.24, "LAK": 0.26, "HSE06": 0.28}, {"member": "cell 2, site 75, O 77 (In2Zn2)", "LAK": 0.34}, {"member": "cell 2, site 93, O 100 (In2Zn2)", "r²SCAN": 0.68, "LAK": 0.69, "HSE06": 0.72}, {"HSE06": 0.17}, {"r²SCAN": 0.18, "LAK": 0.2, "HSE06": 0.19}, {"note": "Its form leaves a lasting rearrangement of the film. Its form lies over another that a wider search found at its site. Its form relaxes to another structure in HSE06.", "r²SCAN": 0.39, "LAK": 0.4, "HSE06": 0.43}, {"r²SCAN": 0.86, "LAK": 0.88, "HSE06": 0.93}, {"member": "cell 3, site 90, O 88 (InZn2)", "note": "Its form lies over another that a wider search found at its site.", "HSE06": -0.7}, {"note": "Its form leaves a lasting rearrangement of the film.", "r²SCAN": 0.09, "HSE06": 0.11}, {"member": "cell 4, site 126, O 108 (In3Zn)", "note": "Its form leaves a lasting rearrangement of the film. Its form relaxes to another structure in HSE06.", "r²SCAN": 0.52, "LAK": 0.53, "HSE06": 0.57}, {"r²SCAN": 1.23, "LAK": 1.25, "HSE06": 1.3}, {"member": "cell 4, site 161, O 99 (In3)", "note": "Its form leaves a lasting rearrangement of the film. Its form lies over another that a wider search found at its site.", "r²SCAN": -0.28, "LAK": -0.29, "HSE06": -0.26}, {"r²SCAN": 0.18, "LAK": 0.22, "HSE06": 0.23}, {"member": "cell 5, site 127, O 152 (Zn4)", "r²SCAN": 0.6, "LAK": 0.6, "HSE06": 0.62}, {"member": "cell 5, site 148, O 133 (In3)", "note": "Its form leaves a lasting rearrangement of the film.", "r²SCAN": 0.26, "LAK": 0.29}, {"member": "cell 5, site 97, O 127 (In2Zn2)", "note": "Its form leaves a lasting rearrangement of the film.", "r²SCAN": 0.19, "LAK": 0.23, "HSE06": 0.22}, {"member": "cell 6, site 116, O 77 (InZn3)", "note": "Its form lies over another that a wider search found at its site.", "r²SCAN": 0.7, "LAK": 0.7, "HSE06": 0.74}, {"member": "cell 6, site 116, from a later search, O 77 (InZn3)", "note": "Its form leaves a lasting rearrangement of the film.", "r²SCAN": 0.43, "LAK": 0.41, "HSE06": 0.41}, {"member": "cell 6, site 132, O 92 (In2Zn2)", "r²SCAN": 0.97, "LAK": 1.03, "HSE06": 1.05}, {"member": "cell 6, site 148, O 98 (InZn3)", "r²SCAN": 0.47}, {"member": "cell 6, site 82, O 112 (In3Zn)", "r²SCAN": 0.94, "LAK": 1.0, "HSE06": 1.03}, {"member": "cell 7, site 108, O 77 (In3)", "note": "Its form lies over another that a wider search found at its site. Its form relaxes to another structure in HSE06.", "r²SCAN": 0.53, "LAK": 0.59, "HSE06": 0.6}, {"member": "cell 7, site 108, from a later search, O 74 (In3)", "note": "Its form leaves a lasting rearrangement of the film.", "r²SCAN": 0.23, "LAK": 0.25}, {"note": "Its form leaves a lasting rearrangement of the film."}, {"member": "cell 7, site 147, O 129 (InZn3)", "note": "Its form leaves a lasting rearrangement of the film.", "LAK": 0.64}, {"member": "cell 7, site 151, O 84 (InZn3)", "note": "Its form leaves a lasting rearrangement of the film. Its form lies over another that a wider search found at its site.", "r²SCAN": 0.17, "LAK": 0.18, "HSE06": 0.17}, {"member": "cell 7, site 151, from a later search, O 138 (In3Zn)", "r²SCAN": 0.42, "LAK": 0.44, "HSE06": 0.45}]}, {"quantity": "the Zn 2p shift of the most changed metal within 4 Å at charge +2, with the hole, in eV", "methods_and_checks": ["Plane-wave PAW DFT in VASP 6.6.1, with the potentials In_d, Ga_d_GW, Zn, O and H, at 450 eV, in a periodic amorphous cell of about 72 metal atoms, made self-consistent at the one k-point (¼, ¼, ¼). Each run begins with a rough one in PBEsol, which in a charged cell gives a BRMIX warning, as it starts from neutral atoms. Every run is a single point at a structure that r²SCAN relaxed in our DFT code, in a cell that a learned potential had quenched. A defect's structure is a minimum from a search about one site. It needn't be the lowest there, nor its charge the stable one. The cell has one defect for about 100 O, and a uniform background cancels any charge. Its O are matched to the perfect film's by the least movement, which also names any vacant site, and a distance from the defect is from the nearest of that site and its H. r²SCAN and LAK are meta-GGAs, and HSE06 is a screened hybrid. A shift is a core electron's binding energy, as XPS sees it, less its element's mean in the perfect cell. An initial-state shift has no hole, and is that of the depth of r²SCAN's 1s level, for the metals too. A shift with the hole comes from the cost in total energy of taking an electron from one atom's O 1s, In 3d, Ga 2p or Zn 2p shell and out of the cell, while the valence electrons relax, without spin, and the atoms and the other core electrons are held. That cost less the 1s level's depth is set against its mean over eight O, or two atoms of that metal, drawn at random from the perfect cell, and the difference is added to the initial-state shift. A defect's cell is aligned with the perfect one on the levels of the half of the atoms that lie furthest from the defect. The atoms described are any hydroxyl's O, the nearest metal to any H on metal and, where electrons are trapped, the nearby metal or pair of metals whose spheres gain most s electrons in r²SCAN. Beside an H, those must also match the metals that hold the electrons in our DFT code. If that leaves no O or no metal, the most changed one is added, which is that within 4 Å whose 1s level the defect moves most, up or down. In, Ga and Zn count as bonded to O within 2.65, 2.35 and 2.5 Å, and to H within 2.45, 2.2 and 2.25, and H to O within 1.3. An initial-state shift can have the wrong sign beside a defect: in our first 450 or so defects, r²SCAN's hole added 0.4 to 1.0 eV at a hydroxyl, and took 0.3 to 1.0 eV from a metal with trapped electrons, 0.2 ± 0.1 from a hydride's metal and 0.1 ± 0.2 from an O beside a vacancy. Beside a charged defect that was alone, with no free carriers, the shifts would be roughly 0.2 eV higher for each positive charge and lower for each negative one, which can be 100% of them, and that isn't added. The few drawn atoms leave the zero of the shifts with a hole unsure by about 0.04 eV, or 8% of a shift of 0.5 eV. In five defects' cells, a cutoff of 600 eV or four k-points moved r²SCAN's shifts by at most 0.01 eV, or 2% of their mean size. Between gases, such shifts were within about 5% of those of PySCF with all electrons, though each metal had only two or three gases. No larger cell was tried, and no second code has repeated a film. Against hydroxyls' measured O 1s shifts in eight crystalline hydroxides and oxyhydroxides, r²SCAN's were 14% (0.16 eV) off on average, mostly too small, which passes our bar of 25%. LAK's and HSE06's were 12% off. In amorphous InGaZnO₄, ZnGa₂O₄ and ZnAl₂O₄, seven separations of O 1s from a metal's line, less the same in that metal's own oxide, were 92% (0.23 eV) off in r²SCAN, which misses that bar, though the sources themselves scatter by 0.1 to 0.3 eV. The shifts of metal–metal bonds in GaSe and InSe had the right sign and were 33% too small, but are too few for a test. No shift at a vacancy or a hydride was checked."], "members": [{"member": "cell 1, site 74, Zn 55 (4 O)", "r²SCAN": 0.21, "LAK": 0.22, "HSE06": 0.22}, {"member": "cell 1, site 76, Zn 53 (3 O)", "r²SCAN": 0.87, "LAK": 0.87, "HSE06": 0.91}, {"member": "cell 1, site 87, Zn 69 (4 O)", "r²SCAN": 0.26, "LAK": 0.29, "HSE06": 0.29}, {"member": "cell 2, site 108, Zn 70 (4 O)", "r²SCAN": 0.61, "LAK": 0.63, "HSE06": 0.64}, {"member": "cell 2, site 75, Zn 45 (3 O)", "r²SCAN": 0.44, "LAK": 0.41, "HSE06": 0.44}, {"member": "cell 2, site 93, Zn 52 (4 O)", "r²SCAN": 0.64, "LAK": 0.68, "HSE06": 0.67}, {"LAK": 0.31, "HSE06": 0.37}, {"note": "Its form leaves a lasting rearrangement of the film.", "r²SCAN": -0.04, "LAK": -0.06, "HSE06": -0.05}, {"r²SCAN": 0.91, "LAK": 0.91, "HSE06": 1.0}, {"r²SCAN": 0.26, "LAK": 0.25}, {"member": "cell 5, site 127, Zn 51 (3 O)", "r²SCAN": 1.03, "LAK": 1.01, "HSE06": 1.14}, {"member": "cell 5, site 97, Zn 47 (4 O)", "note": "Its form leaves a lasting rearrangement of the film.", "LAK": 0.54, "HSE06": 0.52}, {"member": "cell 6, site 116, from a later search, Zn 48 (4 O)", "note": "Its form leaves a lasting rearrangement of the film.", "r²SCAN": 0.39, "LAK": 0.39, "HSE06": 0.39}, {"note": "Its form leaves a lasting rearrangement of the film."}, {"member": "cell 7, site 147, Zn 37 (3 O)", "note": "Its form leaves a lasting rearrangement of the film.", "r²SCAN": 0.9, "LAK": 0.88, "HSE06": 0.97}, {"member": "cell 7, site 151, Zn 47 (3 O)", "note": "Its form leaves a lasting rearrangement of the film. Its form lies over another that a wider search found at its site.", "r²SCAN": 0.6, "LAK": 0.6, "HSE06": 0.62}, {"member": "cell 7, site 151, from a later search, Zn 41 (3 O)", "r²SCAN": 0.94, "LAK": 0.93, "HSE06": 1.01}]}, {"quantity": "the In 3d shift of the most changed metal within 4 Å at charge +2, with the hole, in eV", "methods_and_checks": ["Plane-wave PAW DFT in VASP 6.6.1, with the potentials In_d, Ga_d_GW, Zn, O and H, at 450 eV, in a periodic amorphous cell of about 72 metal atoms, made self-consistent at the one k-point (¼, ¼, ¼). Each run begins with a rough one in PBEsol, which in a charged cell gives a BRMIX warning, as it starts from neutral atoms. Every run is a single point at a structure that r²SCAN relaxed in our DFT code, in a cell that a learned potential had quenched. A defect's structure is a minimum from a search about one site. It needn't be the lowest there, nor its charge the stable one. The cell has one defect for about 100 O, and a uniform background cancels any charge. Its O are matched to the perfect film's by the least movement, which also names any vacant site, and a distance from the defect is from the nearest of that site and its H. r²SCAN and LAK are meta-GGAs, and HSE06 is a screened hybrid. A shift is a core electron's binding energy, as XPS sees it, less its element's mean in the perfect cell. An initial-state shift has no hole, and is that of the depth of r²SCAN's 1s level, for the metals too. A shift with the hole comes from the cost in total energy of taking an electron from one atom's O 1s, In 3d, Ga 2p or Zn 2p shell and out of the cell, while the valence electrons relax, without spin, and the atoms and the other core electrons are held. That cost less the 1s level's depth is set against its mean over eight O, or two atoms of that metal, drawn at random from the perfect cell, and the difference is added to the initial-state shift. A defect's cell is aligned with the perfect one on the levels of the half of the atoms that lie furthest from the defect. The atoms described are any hydroxyl's O, the nearest metal to any H on metal and, where electrons are trapped, the nearby metal or pair of metals whose spheres gain most s electrons in r²SCAN. Beside an H, those must also match the metals that hold the electrons in our DFT code. If that leaves no O or no metal, the most changed one is added, which is that within 4 Å whose 1s level the defect moves most, up or down. In, Ga and Zn count as bonded to O within 2.65, 2.35 and 2.5 Å, and to H within 2.45, 2.2 and 2.25, and H to O within 1.3. An initial-state shift can have the wrong sign beside a defect: in our first 450 or so defects, r²SCAN's hole added 0.4 to 1.0 eV at a hydroxyl, and took 0.3 to 1.0 eV from a metal with trapped electrons, 0.2 ± 0.1 from a hydride's metal and 0.1 ± 0.2 from an O beside a vacancy. Beside a charged defect that was alone, with no free carriers, the shifts would be roughly 0.2 eV higher for each positive charge and lower for each negative one, which can be 100% of them, and that isn't added. The few drawn atoms leave the zero of the shifts with a hole unsure by about 0.04 eV, or 8% of a shift of 0.5 eV. In five defects' cells, a cutoff of 600 eV or four k-points moved r²SCAN's shifts by at most 0.01 eV, or 2% of their mean size. Between gases, such shifts were within about 5% of those of PySCF with all electrons, though each metal had only two or three gases. No larger cell was tried, and no second code has repeated a film. Against hydroxyls' measured O 1s shifts in eight crystalline hydroxides and oxyhydroxides, r²SCAN's were 14% (0.16 eV) off on average, mostly too small, which passes our bar of 25%. LAK's and HSE06's were 12% off. In amorphous InGaZnO₄, ZnGa₂O₄ and ZnAl₂O₄, seven separations of O 1s from a metal's line, less the same in that metal's own oxide, were 92% (0.23 eV) off in r²SCAN, which misses that bar, though the sources themselves scatter by 0.1 to 0.3 eV. The shifts of metal–metal bonds in GaSe and InSe had the right sign and were 33% too small, but are too few for a test. No shift at a vacancy or a hydride was checked."], "members": [{"member": "cell 1, site 97, In 21 (4 O)", "r²SCAN": 0.37, "LAK": 0.34, "HSE06": 0.42}, {"member": "cell 2, site 135, In 32 (5 O)", "r²SCAN": 0.34, "LAK": 0.35, "HSE06": 0.39}, {"r²SCAN": 0.28, "HSE06": 0.29}, {"note": "Its form leaves a lasting rearrangement of the film. Its form lies over another that a wider search found at its site. Its form relaxes to another structure in HSE06.", "r²SCAN": -0.01, "LAK": -0.03, "HSE06": -0.02}, {"LAK": 0.45}, {"member": "cell 3, site 90, In 31 (4 O)", "note": "Its form lies over another that a wider search found at its site."}, {"member": "cell 4, site 126, In 8 (5 O)", "note": "Its form leaves a lasting rearrangement of the film. Its form relaxes to another structure in HSE06.", "r²SCAN": -0.25, "LAK": -0.26, "HSE06": -0.26}, {"member": "cell 4, site 161, In 31 (6 O)", "note": "Its form leaves a lasting rearrangement of the film. Its form lies over another that a wider search found at its site.", "r²SCAN": -0.28, "LAK": -0.26, "HSE06": -0.34}, {"member": "cell 5, site 148, In 30 (5 O)", "note": "Its form leaves a lasting rearrangement of the film.", "LAK": 0.5, "HSE06": 0.55}, {"member": "cell 6, site 116, In 14 (4 O)", "note": "Its form lies over another that a wider search found at its site.", "r²SCAN": 0.52, "LAK": 0.5, "HSE06": 0.62}, {"member": "cell 6, site 132, In 27 (5 O)", "r²SCAN": 0.58, "LAK": 0.6}, {"member": "cell 6, site 148, In 5 (4 O)", "r²SCAN": 0.25, "LAK": 0.25, "HSE06": 0.34}, {"member": "cell 6, site 82, In 6 (5 O)", "r²SCAN": 0.29, "LAK": 0.29, "HSE06": 0.34}, {"member": "cell 7, site 108, In 19 (4 O)", "note": "Its form lies over another that a wider search found at its site. Its form relaxes to another structure in HSE06.", "r²SCAN": 0.45, "LAK": 0.48, "HSE06": 0.55}, {"member": "cell 7, site 108, from a later search, In 19 (5 O)", "note": "Its form leaves a lasting rearrangement of the film.", "r²SCAN": 0.48, "HSE06": 0.55}]}, {"quantity": "the Zn 2p shift of a metal that gains s electrons but holds little of the trapped ones at charge 0, with the hole, in eV", "methods_and_checks": ["Plane-wave PAW DFT in VASP 6.6.1, with the potentials In_d, Ga_d_GW, Zn, O and H, at 450 eV, in a periodic amorphous cell of about 72 metal atoms, made self-consistent at the one k-point (¼, ¼, ¼). Each run begins with a rough one in PBEsol, which in a charged cell gives a BRMIX warning, as it starts from neutral atoms. Every run is a single point at a structure that r²SCAN relaxed in our DFT code, in a cell that a learned potential had quenched. A defect's structure is a minimum from a search about one site. It needn't be the lowest there, nor its charge the stable one. The cell has one defect for about 100 O, and a uniform background cancels any charge. Its O are matched to the perfect film's by the least movement, which also names any vacant site, and a distance from the defect is from the nearest of that site and its H. r²SCAN and LAK are meta-GGAs, and HSE06 is a screened hybrid. A shift is a core electron's binding energy, as XPS sees it, less its element's mean in the perfect cell. An initial-state shift has no hole, and is that of the depth of r²SCAN's 1s level, for the metals too. A shift with the hole comes from the cost in total energy of taking an electron from one atom's O 1s, In 3d, Ga 2p or Zn 2p shell and out of the cell, while the valence electrons relax, without spin, and the atoms and the other core electrons are held. That cost less the 1s level's depth is set against its mean over eight O, or two atoms of that metal, drawn at random from the perfect cell, and the difference is added to the initial-state shift. A defect's cell is aligned with the perfect one on the levels of the half of the atoms that lie furthest from the defect. The atoms described are any hydroxyl's O, the nearest metal to any H on metal and, where electrons are trapped, the nearby metal or pair of metals whose spheres gain most s electrons in r²SCAN. Beside an H, those must also match the metals that hold the electrons in our DFT code. If that leaves no O or no metal, the most changed one is added, which is that within 4 Å whose 1s level the defect moves most, up or down. In, Ga and Zn count as bonded to O within 2.65, 2.35 and 2.5 Å, and to H within 2.45, 2.2 and 2.25, and H to O within 1.3. An initial-state shift can have the wrong sign beside a defect: in our first 450 or so defects, r²SCAN's hole added 0.4 to 1.0 eV at a hydroxyl, and took 0.3 to 1.0 eV from a metal with trapped electrons, 0.2 ± 0.1 from a hydride's metal and 0.1 ± 0.2 from an O beside a vacancy. Beside a charged defect that was alone, with no free carriers, the shifts would be roughly 0.2 eV higher for each positive charge and lower for each negative one, which can be 100% of them, and that isn't added. The few drawn atoms leave the zero of the shifts with a hole unsure by about 0.04 eV, or 8% of a shift of 0.5 eV. In five defects' cells, a cutoff of 600 eV or four k-points moved r²SCAN's shifts by at most 0.01 eV, or 2% of their mean size. Between gases, such shifts were within about 5% of those of PySCF with all electrons, though each metal had only two or three gases. No larger cell was tried, and no second code has repeated a film. Against hydroxyls' measured O 1s shifts in eight crystalline hydroxides and oxyhydroxides, r²SCAN's were 14% (0.16 eV) off on average, mostly too small, which passes our bar of 25%. LAK's and HSE06's were 12% off. In amorphous InGaZnO₄, ZnGa₂O₄ and ZnAl₂O₄, seven separations of O 1s from a metal's line, less the same in that metal's own oxide, were 92% (0.23 eV) off in r²SCAN, which misses that bar, though the sources themselves scatter by 0.1 to 0.3 eV. The shifts of metal–metal bonds in GaSe and InSe had the right sign and were 33% too small, but are too few for a test. No shift at a vacancy or a hydride was checked."], "members": [{"member": "cell 2, site 75, Zn 45 (3 O)", "r²SCAN": 0.36}, {"r²SCAN": 0.46, "LAK": 0.45, "HSE06": 0.5}]}, {"quantity": "the Zn 2p shift of a metal with a share of the trapped electrons at charge 0, with the hole, in eV", "methods_and_checks": ["Plane-wave PAW DFT in VASP 6.6.1, with the potentials In_d, Ga_d_GW, Zn, O and H, at 450 eV, in a periodic amorphous cell of about 72 metal atoms, made self-consistent at the one k-point (¼, ¼, ¼). Each run begins with a rough one in PBEsol, which in a charged cell gives a BRMIX warning, as it starts from neutral atoms. Every run is a single point at a structure that r²SCAN relaxed in our DFT code, in a cell that a learned potential had quenched. A defect's structure is a minimum from a search about one site. It needn't be the lowest there, nor its charge the stable one. The cell has one defect for about 100 O, and a uniform background cancels any charge. Its O are matched to the perfect film's by the least movement, which also names any vacant site, and a distance from the defect is from the nearest of that site and its H. r²SCAN and LAK are meta-GGAs, and HSE06 is a screened hybrid. A shift is a core electron's binding energy, as XPS sees it, less its element's mean in the perfect cell. An initial-state shift has no hole, and is that of the depth of r²SCAN's 1s level, for the metals too. A shift with the hole comes from the cost in total energy of taking an electron from one atom's O 1s, In 3d, Ga 2p or Zn 2p shell and out of the cell, while the valence electrons relax, without spin, and the atoms and the other core electrons are held. That cost less the 1s level's depth is set against its mean over eight O, or two atoms of that metal, drawn at random from the perfect cell, and the difference is added to the initial-state shift. A defect's cell is aligned with the perfect one on the levels of the half of the atoms that lie furthest from the defect. The atoms described are any hydroxyl's O, the nearest metal to any H on metal and, where electrons are trapped, the nearby metal or pair of metals whose spheres gain most s electrons in r²SCAN. Beside an H, those must also match the metals that hold the electrons in our DFT code. If that leaves no O or no metal, the most changed one is added, which is that within 4 Å whose 1s level the defect moves most, up or down. In, Ga and Zn count as bonded to O within 2.65, 2.35 and 2.5 Å, and to H within 2.45, 2.2 and 2.25, and H to O within 1.3. An initial-state shift can have the wrong sign beside a defect: in our first 450 or so defects, r²SCAN's hole added 0.4 to 1.0 eV at a hydroxyl, and took 0.3 to 1.0 eV from a metal with trapped electrons, 0.2 ± 0.1 from a hydride's metal and 0.1 ± 0.2 from an O beside a vacancy. Beside a charged defect that was alone, with no free carriers, the shifts would be roughly 0.2 eV higher for each positive charge and lower for each negative one, which can be 100% of them, and that isn't added. The few drawn atoms leave the zero of the shifts with a hole unsure by about 0.04 eV, or 8% of a shift of 0.5 eV. In five defects' cells, a cutoff of 600 eV or four k-points moved r²SCAN's shifts by at most 0.01 eV, or 2% of their mean size. Between gases, such shifts were within about 5% of those of PySCF with all electrons, though each metal had only two or three gases. No larger cell was tried, and no second code has repeated a film. Against hydroxyls' measured O 1s shifts in eight crystalline hydroxides and oxyhydroxides, r²SCAN's were 14% (0.16 eV) off on average, mostly too small, which passes our bar of 25%. LAK's and HSE06's were 12% off. In amorphous InGaZnO₄, ZnGa₂O₄ and ZnAl₂O₄, seven separations of O 1s from a metal's line, less the same in that metal's own oxide, were 92% (0.23 eV) off in r²SCAN, which misses that bar, though the sources themselves scatter by 0.1 to 0.3 eV. The shifts of metal–metal bonds in GaSe and InSe had the right sign and were 33% too small, but are too few for a test. No shift at a vacancy or a hydride was checked."], "members": [{"r²SCAN": 0.35, "LAK": 0.3}, {"r²SCAN": 0.17, "HSE06": 0.13}, {"LAK": 0.08, "HSE06": 0.09}, {"member": "cell 4, site 161, Zn 45 (3 O)", "note": "Its form is shallow in r²SCAN, and may ionise in a larger cell. Its form leaves a lasting rearrangement of the film.", "r²SCAN": 0.02, "LAK": -0.06, "HSE06": -0.1}, {"member": "cell 4, site 161, Zn 53 (3 O)", "note": "Its form is shallow in r²SCAN, and may ionise in a larger cell. Its form leaves a lasting rearrangement of the film.", "r²SCAN": -0.09, "LAK": -0.17, "HSE06": -0.21}, {"member": "cell 5, site 127, Zn 51 (3 O)", "r²SCAN": 0.29, "LAK": 0.25, "HSE06": 0.26}, {"r²SCAN": 0.34, "HSE06": 0.31}, {"member": "cell 7, site 151, Zn 47 (3 O)", "r²SCAN": -0.03, "LAK": -0.1, "HSE06": -0.07}]}]}